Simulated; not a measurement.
{"formula": "TiRhP", "space_group": "P-62m", "property": "plasma frequency and Fermi velocity", "method": {"name": "r²SCAN", "program": "The DFT code and BoltzTraP2 26.3.1", "known_error": "In our tests on 28 metals, its plasma frequencies missed the measured ones by 13% in the median and were mostly too high, most of all in the magnets Fe and FeSn, at 1.7 and 2.6 times the measured."}, "notes": ["BoltzTraP2 interpolated the bands from 912 irreducible k-points. The sums over the Fermi surface are at 300 K, without spin–orbit coupling. The plasma frequency is Drude's, unscreened. All electrons are taken to have one mean free path λ, which isn't calculated. Correlations that make electrons heavier are left out."], "caution": "The crystal's structure or ground state is in some doubt; see the notes after the results.", "values": {"plasma_frequency_eV": 1.82, "rms_fermi_velocity_1e5_m_per_s": 2.11, "resistivity_times_mean_free_path_1e-16_ohm_m2": 33.0, "lowest_plasma_frequency_eV": 1.7, "highest_plasma_frequency_eV": 2.05, "resistivity_times_mean_free_path_along_best_axis_1e-16_ohm_m2": 27.2, "resistivity_times_mean_free_path_along_worst_axis_1e-16_ohm_m2": 37.0}, "structure": {"cell": {"a": 6.25, "c": 3.654}, "sites": [["Ti", "3f", 0.41, 0, 0], ["Rh", "3g", 0.7398, 0, 0.5], ["P", "1a", 0, 0, 0], ["P", "2d", "1/3", "2/3", 0.5]], "relaxed_in": "r²SCAN", "starting_structure": "a calculated one from the Open Quantum Materials Database"}, "ground_state": {"method": "r²SCAN", "program": "dft", "energy_above_hull_meV_per_atom": 55, "magnetic_order": "none"}, "notes_on_the_results": {"notes": ["The plasma frequency is 1.70 eV in the ab plane and 2.05 along c, with a root mean square of 1.82. On their own k-mesh, these sums have 0.39 states per eV and atom at the Fermi level.", "The resistivity times λ is 37.0 × 10⁻¹⁶ Ω m² in the ab plane and 27.2 along c, with a harmonic mean of 33.0.", "The remaining notes are on the crystal's structure and ground state.", "The crystal lies 55 meV per atom above another structure of this formula, one built by analogy with a form of TiRhAs, in space group Pnma."]}, "run_times": {"this_property": ["r²SCAN single point with band energies, 2 runs (9 atoms, 539 k-points): 36 s (bands at 70 k-points) and 54 s (bands at 160 k-points) on 4 vCPUs (Intel Xeon).", "r²SCAN single point with band energies, 5 runs (9 atoms, 539 k-points): from 9 s (bands at 320 k-points) to 24 s (bands at 912 k-points) on 16 vCPUs, summing to 70 s.", "BoltzTraP2, band interpolation and Boltzmann transport, 4 runs (9 atoms, 7 bands): from 4 s (70 irreducible k-points) to 13 s (912 irreducible k-points) on 4 vCPUs (AMD EPYC), summing to 26 s.", "Together these used 26 vCPU-minutes."]}}